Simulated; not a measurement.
{"formula": "CuInZrSe3", "space_group": "P2_1/m", "property": "band gap", "method": {"name": "HSE06, without phonons or spin–orbit coupling, but for the values that name the coupling", "program": "dft", "known_error": "In our tests on nine compounds of Cu with an early transition metal, HSE06 was usually too wide, by 0.3 eV on average, and in two such oxides of Ag it was within 0.25."}, "notes": ["Coordinates of k are in the reciprocal axes of the conventional cell."], "values": {"band_gap_eV": 0.65, "gap_type": "indirect", "valence_top_at": "zone-boundary point k = (0.5, 0, −0.5)", "conduction_bottom_at": "zone-boundary point k = (0.5, 0, 0)", "least_direct_gap_eV": 0.7, "least_direct_gap_at": "zone-boundary point k = (0.5, 0, −0.5)", "band_gap_with_spin_orbit_eV": 0.62}, "structure": {"cell": {"a": 8.733, "b": 3.86, "c": 9.292, "beta": 110.12}, "sites": [["Cu", "2e", 0.0817, 0.25, 0.0988], ["In", "2e", 0.2167, 0.25, 0.7503], ["Zr", "2e", 0.6877, 0.25, 0.6658], ["Se", "2e", 0.1108, 0.25, 0.3681], ["Se", "2e", 0.5385, 0.25, 0.3473], ["Se", "2e", 0.7786, 0.25, 0.9663]], "relaxed_in": "r²SCAN", "starting_structure": "a calculated one from the Alexandria database"}, "ground_state": {"method": "r²SCAN", "program": "dft", "energy_above_hull_meV_per_atom": 61, "band_gap_eV": 0.35, "magnetic_order": "none"}, "notes_on_the_results": {"notes": ["The gap with spin–orbit coupling is HSE06's, less the 0.03 eV that the coupling takes from the gap in r²SCAN on this structure."]}, "run_times": {"this_property": ["HSE06 single point with band energies (12 atoms, 63 k-points, bands at 5 k-points): 45 s on 16 vCPUs (AMD EPYC).", "HSE06 single point (12 atoms, 63 k-points): 37 s on 16 vCPUs (AMD EPYC).", "r²SCAN+SOC single point with band energies (12 atoms, 63 k-points, with a search for the band edges over many further k-points): 19 s on 16 vCPUs (AMD EPYC).", "Together these used 27 vCPU-minutes.", "Of these, the runs added for a study of the band edges with spin–orbit coupling (methods run: r²SCAN+SOC) used 5.1 vCPU-minutes.", "A calculation may also rest on runs that weren't added for it."]}}